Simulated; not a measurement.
{"formula": "Y2CoP", "space_group": "Amm2", "property": "magnetocrystalline anisotropy and orbital moments", "method": {"name": "r²SCAN with spin–orbit coupling, in the projected form, by second variation, summed by tetrahedra", "program": "dft", "known_error": "On 20 ferromagnetic metals in our tests, given their measured structures and orders, it had the measured easy direction for 16 and the anisotropy constant within a factor of two for 10, but another order can reverse its sign. r²SCAN has no unique form for spins that can tilt. On 60 random magnets with small cells, in the DFT code but with smearing, older PAW data and coarser k-meshes, the spin–orbit part in its multicollinear form, which we trust less, differed from the projected form's by a median of 21%, and had the other sign for 6. In the projected form, second variation came within 10% of self-consistent runs for 56 of the 58 of those that had both."}, "notes": ["The anisotropy is for 0 K, and includes the dipolar energy. We haven't tested the orbital moments against measurements.", "An element's sites are numbered as they come in the structure.", "The remaining notes are on the crystal's structure and ground state.", "r²SCAN puts the magnetic metals Cr, Fe and Co too low in energy beside many of their compounds, so one that has been made can seem unstable, most of all where that element is among its competing phases.", "r²SCAN can give a metal moments that are too large, or that the real one lacks, and can choose the wrong order."], "structure": {"cell": {"a": 3.985, "b": 3.898, "c": 10.584}, "sites": [["Y", "2a", 0, 0, 0], ["Y", "2b", 0.5, 0, 0.2785], ["Co", "2a", 0, 0, 0.7111], ["P", "2b", 0.5, 0, 0.5698]], "relaxed_in": "r²SCAN", "starting_structure": "a calculated one from the Alexandria database"}, "values": {"anisotropy_constant_MJ_per_m3": 0.049, "anisotropy_energy_meV_per_magnetic_atom": 0.025, "easy_axis": "b", "hard_axis": "a", "direction_is_clear_of_the_k_point_error": true, "orbital_moments_μB": {"spins along b": {"Y2": -0.007, "Co": 0.073}, "spins along c": {"Y2": -0.013, "Co": 0.069}}}, "ground_state": {"method": "r²SCAN", "program": "dft", "energy_above_hull_meV_per_atom": 77, "magnetic_order": "antiferromagnetic"}, "notes_on_the_results": {"notes": ["In the calculated order, spins are parallel out to 5.57 Å, and opposed in all of the Co–Co pairs at 5.64 Å and in all at 6.91 Å. The real crystal's pattern can be another.", "Spin–orbit coupling is added to the collinear state by second variation. In r²SCAN the spin moments within atomic spheres are Y2 ±0.16, Co ±1.47 μB.", "The easiest direction is b. Spins along c cost 0.0253 meV per magnetic atom more, and along a, the hardest, 0.0606. The barrier between the first two is K = 0.049 MJ/m³, to within about 0.022 from the k-points and how they are summed.", "In meV per magnetic atom, the energy along c less that along b is made of +0.0395 from spin–orbit coupling in second variation with smearing, −0.0170 from removing the smearing and +0.0028 from the dipolar fields between the atoms (without a sample's shape). Half the change in each element's spin–orbit energy is Y +0.0598, Co −0.0218, P +0.0030. That splits what two elements cause together equally between them, and would add up to the first part if second order were exact.", "Orbital moments are means over a site's atoms, projected on orthogonalised (Löwdin) atomic orbitals, in second variation, and positive where parallel to the atom's spin.", "The dipolar part is summed over the spin density of the run without spin–orbit coupling. It leaves out each atom's field on itself, taking an atom to be all the points that lie nearest to it. With touching spheres as the atoms, it would be +0.0007 meV per magnetic atom, in place of +0.0028.", "In its projected form, r²SCAN sees the spin density only along the direction that is being tested, so a tilt of the spins away from that direction has no exchange field.", "The finest k-mesh has 2,304 points. The directions' energies are summed on it by tetrahedra, which have no smearing but converge more slowly with the k-mesh. The density, the spin and orbital moments and the elements' shares have a Gaussian smearing of 0.1 eV. The PAW data and the cutoff, of 561 eV, are the defaults of the DFT code."]}, "run_times": {"this_property": ["r²SCAN single point (8 atoms, 288 k-points, spin-polarised): 76 s on 4 vCPUs (Intel Xeon).", "NumPy and SciPy, dipolar sum over the spin density: 6 s on 4 vCPUs (Intel Xeon).", "r²SCAN single point with force-theorem magnetic anisotropy, continued from the converged state (8 atoms, 288 k-points, 2,304-point k-mesh for the non-self-consistent bands, spin-polarised): 11 min on 4 vCPUs (Intel Xeon).", "Together these used 48 vCPU-minutes."]}}